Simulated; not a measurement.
{"formula": "NiO2", "space_group": "P-3m1", "property": "point defect", "of": {"defect": "interstitial Li"}, "method": {"name": "DD-RSH-CAM supercell at one k-point, with the atoms held where r²SCAN+rVV10 left them after a search in PBEsol, and corrected for its size", "program": "VASP 6.6.1, with our DFT code for the band gap and the permittivities, and pydefect 0.10.1 for the correction", "known_error": "This sort of defect wasn't checked systematically, but donors' levels deeper than 0.1 eV were 0.4 eV from measured ones on average, and anion vacancies' 0.2 eV."}, "notes": ["Charges from +1 to −1 were calculated, in a supercell of 72 atoms whose images lie 9.6 Å apart. There, at one mean-value k-point, away from Γ, VASP relaxed nine defect structures with PBEsol, and then, with r²SCAN+rVV10, the best at each charge that the defect held. A relaxation stops, often at its first step in the second functional, once it is predicted to gain under 4 meV more in the first or 8 meV in the second, and that gain is counted. One that runs out of steps may have up to 50 meV left. The size correction (after Kumagai and Oba) uses a static permittivity of 4.5 to 17.9 by axis.", "The remaining notes are on the crystal's structure and ground state.", "The gap in r²SCAN+rVV10 is typically 20 to 30% too narrow, by our tests."], "caution": "Some of these results are doubtful; see the notes after them.", "structure": {"cell": {"a": 2.772, "c": 4.335}, "sites": [["Ni", "1a", 0, 0, 0], ["O", "2d", "1/3", "2/3", 0.2168]], "relaxed_in": "r²SCAN+rVV10", "starting_structure": "a calculated one from the Materials Project"}, "values": {"host_band_gap_eV": 2.91, "stable_charges": null, "transition_levels": null}, "ground_state": {"method": "r²SCAN+rVV10", "program": "our DFT code", "energy_above_hull_meV_per_atom": 19, "magnetic_order": "none"}, "notes_on_the_results": {"notes": ["VASP then ran DD-RSH-CAM on two of the defect's structures and on the perfect cell, with the atoms held. Those are the states that were stable in r²SCAN or might become so, and the hybrid hasn't tested any other charge. The valence-band top is the perfect cell's highest level, moved by r²SCAN's step from its k-point to the true top, and the gap of 2.9 eV is DD-RSH-CAM's by our DFT code. DD-RSH-CAM's share of exact exchange falls from 100% at short range to 10% at long range, which is the inverse of the crystal's electronic permittivity, and is half way between at 0.3 Å. Where a band edge is made of d levels whose shell isn't full, DD-RSH-CAM's gap can be far too wide: by 1 to 3 eV in the monoxides from MnO to NiO (Liu et al., 2020, J. Phys.: Condens. Matter 32, 015502). In our tests it is 0.7 eV too wide in TiO₂, whose shell is empty, and in LiCoO₂, whose cobalt has no moment, it is 6.5 eV where HSE06 gives 4.2.", "The defect seems to be neutral at every Fermi level, with no level found in the gap. No positive state was found to be stable in the gap. No negative state was found to be stable in the gap.", "Counting from the valence-band top, the study from r²SCAN+rVV10's energies, in HSE06's gap of 2.5 eV, has (+1/0) shallow, about 0.086 eV from the conduction-band bottom by a hydrogen-like model.", "At a charge of 0, with one unpaired electron, it has 6 O at 2.04 Å and 2 Ni at 2.37 Å.", "At a charge of 0, DD-RSH-CAM leaves a force of 1.6 eV/Å, net of any in the perfect cell, on an atom, so that state might gain up to some tenths of an eV by relaxing.", "At a charge of 0 the host's own atoms have taken moments in the hybrid, which the runs without spin lack. That can make it far too stable, so these levels and energies can't be trusted.", "In our runs such a defect very seldom keeps an odd electron at every Fermi level, so another stable charge and its level may well have been missed. Only the nearest neighbours are listed, so longer bonds may be left out. The host's Ni may turn high-spin beside a defect, which wasn't sought, so lower states may have been missed."]}, "run_times": {"this_property": ["Our DFT code, r²SCAN DFPT permittivity and Born charges with their ground state (3 atoms, 847 k-points, further k-points of its own for the field's response): 15 s on 4 vCPUs (AMD EPYC).", "Our DFT code, RPA@r²SCAN dielectric matrix at one q-point with its ground state (3 atoms, 18 k-points, 259 empty bands, 150 eV screening cutoff): 2 s on 4 vCPUs (AMD EPYC).", "Our DFT code, DD-RSH-CAM single point (3 atoms, 600 k-points): 10 s on 16 vCPUs (AMD EPYC).", "Our DFT code, DD-RSH-CAM's screened stand-in single point with band energies (3 atoms, 600 k-points, bands at 5 k-points): 26 s on 16 vCPUs (AMD EPYC).", "Our DFT code, r²SCAN single point, 2 runs (3 atoms): 4 s (384 k-points) and 4 s (1,521 k-points) on 4 vCPUs (AMD EPYC).", "Our DFT code, r²SCAN single point with band energies, 3 runs (3 atoms): from 4 s (384 k-points, bands at 256 k-points) to 4 s (756 k-points, bands at 4 k-points) on 4 vCPUs (AMD EPYC), summing to 12 s.", "Our DFT code, HSE06 single point with band energies (3 atoms, 600 k-points, bands at 5 k-points): 29 s on 16 vCPUs (AMD EPYC).", "Our DFT code, r²SCAN DFPT Γ-point phonons, permittivity and Born charges with their ground state (3 atoms, 847 k-points, further k-points of its own for the field's response): 17 s on 4 vCPUs (AMD EPYC).", "pydefect, finite-size charge corrections, 10 runs: 2 to 3 s each on 4 vCPUs, summing to 21 s.", "Its runs, timed or not, include those on the perfect crystal, and the semilocal search for the defect's structures."]}}